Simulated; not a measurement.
{"formula": "Zr5TaZn4", "space_group": "P4/mmm", "property": "magnetic ground state among collinear orders", "method": {"name": "r²SCAN", "program": "dft", "known_error": "On metals with no moment on V to Ni or in an f shell in our tests, it told rightly whether a magnet has a net moment or is an antiferromagnet in 4 of 7, gave moments to 7 of 18 that have no magnetic order, and made weak magnets' moments several times too large. Its competing phases and elements may have used any of our builds. Put on one zero, their energies agreed within 0.13 meV per atom in nine of ten, but about one magnetic run in fifty ended in another state."}, "notes": ["The moments are spins alone, and a site's is that within a sphere whose radius is about 0.4 of its atom's shortest bond.", "The values with spin–orbit coupling rest on a further run, with no atom moved and the spins started along c. All the others leave it out.", "The magnetic orders were compared without spin–orbit coupling, which is strong on Ta, and can change which is lowest."], "caution": "Some of these results are doubtful; see the notes after them.", "values": {"magnetic_order": "antiferromagnetic", "kind_of_order_is_decided_in_this_method": true, "net_moment_μB_per_formula_unit": 0.0, "site_moments_μB": {"Ta": [0.36, -0.36]}, "with_spin_orbit": {"sizes_of_spin_moments_μB": {"Ta": 0.34}}, "without_it_on_the_same_k_points": {"sizes_of_spin_moments_μB": {"Ta": 0.36}}, "list_of_orders": [{"order": "the ground state's order (spins opposed in all of the Ta–Ta pairs at 3.34 Å and half at 16.93 Å)", "energy_meV_per_magnetic_atom": -6.7}, {"order": "spins opposed in all of the Ta–Ta pairs at 3.34 Å and all at 16.93 Å", "energy_meV_per_magnetic_atom": -5.1}, {"order": "spins opposed in all of the Ta–Ta pairs at 3.34 Å and none at 16.93 Å", "energy_meV_per_magnetic_atom": -4.8}, {"order": "no moments", "energy_meV_per_magnetic_atom": 0}]}, "structure": {"cell": {"a": 3.331, "c": 17.027}, "sites": [["Zr", "1a", 0, 0, 0], ["Zr", "2g", 0, 0, 0.1956], ["Zr", "2g", 0, 0, 0.3931], ["Ta", "1d", 0.5, 0.5, 0.5], ["Zn", "2h", 0.5, 0.5, 0.0973], ["Zn", "2h", 0.5, 0.5, 0.2931]], "relaxed_in": "r²SCAN", "starting_structure": "a calculated one from the Alexandria database"}, "ground_state": {"method": "r²SCAN", "program": "dft", "energy_above_hull_meV_per_atom": 40}, "notes_on_the_results": {"notes": ["By their coarse meshes of k-points, the list's energies can be several meV off.", "Spins are opposed in all of the Ta–Ta pairs at 3.33 Å and in none at 4.71 Å. Only some starts reach its moments, and DFT often gives such a metal moments that the real one lacks, so this one's may not be real.", "This is the lowest state found from ten collinear starts. The list's distances and energies, per Ta, are from rougher runs with fewer k-points, on the structure relaxed from parallel spins. With the two compared states relaxed and with the full k-points, this state lies 10.1 meV per Ta below the state without moments."]}}